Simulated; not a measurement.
{"subject": "Diffusion of one Ni adatom at a B step (with a triangular microfacet) of Ti(0001)", "series": ["Adatoms at a B step (with a triangular microfacet) of Ti(0001), in which the adatom changes", "Ni adatoms at a B step (with a triangular microfacet) of metals' close-packed faces, in which the substrate's metal changes"], "substrate": "The cell has Ti₁₀₈ and one adatom, in 8.70 × 20.62 Å at 90°, and is 25.3 Å high. It was cut from the hcp crystal (a = 2.901 Å in PBEsol, and r²SCAN+rVV10's c/a of 1.580), with close-packed rows along x, and its lowest 54 atoms are held. The slab is the vicinal (1 0 -1 8) face, whose straight steps have no kinks and lie only four or five rows apart. In PBEsol the slab's moments of over 0.3 μB are of both signs. The clean slab was relaxed in each semilocal method, also from one random shake, which found nothing lower by over 0.02 eV. No other reconstruction was tried, whatever the real face does.", "method": {"PBEsol": "Plane-wave PAW in the DFT code, with a cutoff of 420 eV (the middle of a smooth one), 4 × 2 k-points shifted off Γ, Gaussian smearing of 0.15 eV extrapolated to zero, and a dipole correction. Spin is collinear, with a free moment. Each site and saddle is converged to 0.03 eV/Å on DFT's own forces, and each saddle's DFT curvature along its path is negative or nearly zero, unless a doubt says otherwise. Forces had an SCF tolerance of 1e-6 eV an atom, which is looser than the default. Each energy had the default, and the program's search for lower electronic states. In a magnetic slab that search keeps the order of the slab's moments.", "r²SCAN+rVV10": "Converged in the same way at its own lattice constant (+0.9%), with a cutoff of 510 eV. PBEsol's points didn't give its barriers, so it had a search of its own, from those paths.", "RPBE": "Converged in the same way at its own lattice constant (+2.3%), with a cutoff of 420 eV. PBEsol's points didn't give its barriers, so it had a search of its own, from those paths.", "search": "The learned potential PET-OMat-S v1.0.0, corrected to this case's 45 PBEsol points, proposed the structures. From 21 unlike places it found 5 sites and traced 5 paths between sites, and 1 exchange with one surface atom, of which DFT followed the lowest if it came within about 0.6 eV of the hops. Every energy here is DFT's, but which sites a saddle joins, and the stability of each point in other directions, rest on that corrected potential.", "left_out": "The energies have no zero-point or thermal part, and no spin–orbit coupling. The cell is neutral, and the surface has no defects but those named."}, "known_errors": ["Against 5 measured barriers along steps, r²SCAN+rVV10's median error is 35% (0.27 eV), and against 10 measured Ehrlich–Schwoebel barriers it is 0.15 eV (120% of their mean size), with 0.68 eV the worst. PBEsol's are 39% and 136%, and RPBE's 30% and 98%. Always guessing the median measured value would err by 18% and 0.05 eV (44%), so both miss our marks. It was noticed afterwards that one measured descent probably counts from a trap at the step's brink. Counted so, r²SCAN+rVV10's median error falls to 0.10 eV (85%), which still misses. Real steps have kinks, at which descent can be easier. On flat faces, mostly of metals, r²SCAN+rVV10's barriers have a median error of 26% against 87 measurements, which misses our mark of 20%.", "Against 26 measured adsorption energies of metal atoms, nearly all on metals, r²SCAN+rVV10's median error is 26% (0.53 eV; always guessing the measured median gives 15%), and it binds too strongly in 21. That misses our mark of 10%.", "A harder search from other starts, begun on another potential, was made for 7 random cases of this sort (1 slower one had not ended, and may do worse). It changed none of 27 barriers by over 0.03 eV, and 1 more had a value in only one of the searches. Rearranged structures are only met by chance, and it met one over 0.1 eV below the usual search's lowest in none of those cases.", "In 4 random cases at steps, one more layer with a finer k-mesh and more vacuum changed barriers by a mean of 0.02 eV (4% of their mean size) and at most 0.05 eV, and adsorption energies by a mean of 0.01 eV (1% or less of their mean size) and at most 0.01 eV. It changed one case's Ehrlich–Schwoebel barriers by more, from +0.09 to -0.06 eV by a hop, and from -0.07 to -0.16 by exchange. Wider terraces weren't tried. "], "meanings": "An adsorption energy is from the clean slab and the free atom, and is negative where the atom binds. The terrace's hop runs along the step, between the first and second rows behind the edge's own. A barrier for descending counts from the lowest site at the brink, or from the terrace's if the brink has none. An Ehrlich–Schwoebel barrier is the descent's saddle less that of the terrace's hop. In an exchange the adatom takes the place of an atom of the edge, and pushes it out to the step's foot. Exchange on the terrace and along the foot isn't covered, though on some (100) faces it is the terrace's easier move.", "doubts": ["Some of these results are doubtful; see the notes after them."], "energies_eV": {"barrier for hopping on the terrace": {"PBEsol": 0.149, "RPBE": 0.114}, "barrier for hopping along the step's foot": {"PBEsol": 0.049, "RPBE": 0.082}, "barrier for descending by a hop": {"PBEsol": 1.218, "r²SCAN+rVV10": 1.202, "RPBE": 1.188}, "Ehrlich–Schwoebel barrier, by a hop": {"PBEsol": 1.124, "RPBE": 1.014}, "barrier for descending by exchange": {"PBEsol": 0.247, "r²SCAN+rVV10": 0.283, "RPBE": 0.39}, "Ehrlich–Schwoebel barrier, by exchange": {"PBEsol": 0.153, "RPBE": 0.216}, "energy at the step's foot, from the terrace": {"PBEsol": -0.378, "RPBE": -0.344}, "adsorption energy at the step's foot": {"PBEsol": -5.969, "r²SCAN+rVV10": -5.131, "RPBE": -4.725}}, "not_found": ["r²SCAN+rVV10 has no barrier for hopping on the terrace, as its search found no stable site or no path for that."], "agreement_between_methods": ["The barrier for hopping along the step's foot spans 0.057 eV among these 3 methods, or 72% of their mean size.", "The adsorption energy at the step's foot spans 1.244 eV among these 3 methods, or 24% of their mean size.", "Of descent by a hop and descent by exchange, descent by exchange is lower in PBEsol, r²SCAN+rVV10 and RPBE.", "They agree on the sign of each energy that more than one of them gives."], "rates_per_second": {"about": "At 25, 100, 250 and 400 °C, for crossing one copy of that saddle from the site that its barrier counts from, by transition-state theory with no tunnelling or recrossing. Every method takes PBEsol's prefactors, which treat the adatom alone, on a held slab, as a quantum harmonic oscillator. The prefactors haven't been checked against measurements, and an error of 0.1 eV in a barrier changes a rate 49-fold at 25 °C and 5.6-fold at 400 °C.", "hopping on the terrace": {"prefactor": "2.9e12, 2.9e12, 2.9e12, 2.9e12 (from vibrations of 2.6, 3.3 and 6.6 THz at the site, and 3.1 and 6.3 THz across the saddle)", "note": "The barrier is under 3 kT from 250 °C in RPBE, and from 400 °C in PBEsol. The motion is then no longer by separate hops, and the rate is only a scale.", "PBEsol": "8.9e9, 2.8e10, 1.1e11, 2.2e11", "RPBE": "3.5e10, 8.4e10, 2.3e11, 4.1e11", "fastest_over_slowest": "3.9, 3, 2.2, 1.8"}, "hopping along the step's foot": {"prefactor": "2.8e12, 2.8e12, 2.8e12, 2.8e12 (from vibrations of 1.8, 5.1 and 5.6 THz at the site, and 3.7 and 5.2 THz across the saddle)", "note": "The barrier is under 3 kT from 25 °C in PBEsol, and from 100 °C in RPBE, and from 250 °C in r²SCAN+rVV10. The motion is then no longer by separate hops, and the rate is only a scale.", "PBEsol": "4.2e11, 6.1e11, 9.3e11, 1.2e12", "r²SCAN+rVV10": "4.5e10, 1.0e11, 2.6e11, 4.4e11", "RPBE": "1.2e11, 2.2e11, 4.5e11, 6.7e11", "fastest_over_slowest": "9.2, 5.9, 3.5, 2.7"}, "descending by a hop": {"prefactor": "2.2e12, 2.2e12, 2.2e12, 2.2e12 (from vibrations of 2.4, 3.6 and 6.6 THz at the site, and 5.0 and 5.2 THz across the saddle)", "PBEsol": "5.7e-9, 7.9e-5, 4.1e0, 1.7e3", "r²SCAN+rVV10": "1.1e-8, 1.3e-4, 5.8e0, 2.2e3", "RPBE": "1.8e-8, 2.0e-4, 7.9e0, 2.8e3", "fastest_over_slowest": "3.2, 2.5, 1.9, 1.7"}, "descending by exchange": {"prefactor": "2.9e12, 2.9e12, 2.9e12, 2.9e12 (assumed to be that for hopping on the terrace, so these rates may be tenfold off or more)", "PBEsol": "2.0e8, 1.3e9, 1.2e10, 4.1e10", "r²SCAN+rVV10": "4.8e7, 4.4e8, 5.5e9, 2.2e10", "RPBE": "7.5e5, 1.6e7, 5.1e8, 3.5e9", "fastest_over_slowest": "2.6e2, 85, 24, 12"}}, "sites_and_saddles_in_PBEsol": {"terrace site": {"nearest_neighbours_A": "1 Ti at 2.32, 2 Ti at 2.38", "distance_beyond_the_edge's_row_A": -3.49, "height_over_the_edge's_row_A": 1.78, "most_displaced_atom_of_the_slab": "Ti, by 0.10 Å", "adatom's_Hirshfeld_moment_muB_along_the_top_layer's": 0.0, "change_in_the_work_function_eV": -0.02, "atoms_around_the_adatom_A": "Ni 0.00 0.00 0.00; Ti 0.00 -1.20 -1.98; Ti 1.43 1.31 -1.38; Ti -1.43 1.31 -1.38; Ti 2.84 -1.20 -1.85; Ti -2.84 -1.20 -1.85; Ti 0.00 3.76 -0.96; Ti 1.48 0.04 -3.88; Ti -1.48 0.04 -3.88; Ti 0.00 2.43 -3.40"}, "saddle on the terrace": {"energy_over_the_terrace_site_eV": 0.149, "nearest_neighbours_A": "1 Ti at 2.31, 2 Ti at 2.41", "distance_beyond_the_edge's_row_A": -3.95, "height_over_the_edge's_row_A": 1.8, "most_displaced_atom_of_the_slab": "Ti, by 0.12 Å", "adatom's_Hirshfeld_moment_muB_along_the_top_layer's": 0.0, "change_in_the_work_function_eV": -0.02, "adatom's_rough_share_of_the_motion_along_the_path": 0.76, "atoms_around_the_adatom_A": "Ni 0.00 0.00 0.00; Ti 0.00 1.85 -1.38; Ti 1.40 -0.74 -1.82; Ti -1.40 -0.74 -1.82; Ti 2.88 1.74 -1.20; Ti -2.88 1.74 -1.20; Ti 0.00 0.46 -3.84; Ti 0.00 -3.32 -2.32"}, "site at the brink": {"energy_over_the_terrace_site_eV": 0.056, "nearest_neighbours_A": "1 Ti at 2.29, 1 Ti at 2.38, 1 Ti at 2.39", "distance_beyond_the_edge's_row_A": -0.98, "height_over_the_edge's_row_A": 1.67, "most_displaced_atom_of_the_slab": "Ti, by 0.16 Å", "adatom's_Hirshfeld_moment_muB_along_the_top_layer's": 0.0, "change_in_the_work_function_eV": 0.03, "atoms_around_the_adatom_A": "Ni 0.00 0.00 0.00; Ti 0.02 -1.19 -1.96; Ti -1.40 1.32 -1.40; Ti 1.43 1.32 -1.39; Ti -2.84 -1.07 -1.74; Ti 2.88 -1.08 -1.74; Ti -1.47 -0.03 -3.85; Ti 1.51 -0.02 -3.85; Ti 0.02 2.41 -3.42"}, "saddle of the descent by a hop": {"energy_over_the_terrace_site_eV": 1.274, "nearest_neighbours_A": "2 Ti at 2.26, 1 Ti at 2.62, 1 Ti at 2.66", "distance_beyond_the_edge's_row_A": 0.39, "height_over_the_edge's_row_A": 0.91, "most_displaced_atom_of_the_slab": "Ti, by 0.55 Å", "adatom's_Hirshfeld_moment_muB_along_the_top_layer's": 0.01, "change_in_the_work_function_eV": 0.09, "adatom's_rough_share_of_the_motion_along_the_path": 0.96, "atoms_around_the_adatom_A": "Ni 0.00 0.00 0.00; Ti 1.97 -0.31 -1.06; Ti -1.97 -0.32 -1.07; Ti 0.00 -2.31 -1.24; Ti 0.00 0.74 -2.56; Ti -1.47 -1.58 -3.40; Ti 1.48 -1.58 -3.40"}, "saddle of the descent by exchange": {"energy_over_the_terrace_site_eV": 0.303, "nearest_neighbours_A": "1 Ti at 2.32, 1 Ti at 2.37, 2 Ti at 2.50", "distance_beyond_the_edge's_row_A": -1.08, "height_over_the_edge's_row_A": 1.22, "most_displaced_atom_of_the_slab": "Ti, by 0.76 Å", "adatom's_Hirshfeld_moment_muB_along_the_top_layer's": 0.01, "change_in_the_work_function_eV": 0.09, "adatom's_rough_share_of_the_motion_along_the_path": 0.33, "atoms_around_the_adatom_A": "Ni 0.00 0.00 0.00; Ti -0.60 2.06 -0.88; Ti 1.17 -1.47 -1.43; Ti 2.00 1.11 -1.00; Ti -1.85 -1.11 -1.27; Ti -0.31 0.10 -3.07; Ti -3.33 1.35 -0.94; Ti 0.93 2.55 -2.95; Ti 2.49 -0.08 -3.36"}, "site at the step's foot": {"energy_over_the_terrace_site_eV": -0.378, "nearest_neighbours_A": "2 Ti at 2.32, 1 Ti at 2.47, 1 Ti at 2.48", "distance_beyond_the_edge's_row_A": 1.89, "height_over_the_edge's_row_A": -0.44, "most_displaced_atom_of_the_slab": "Ti, by 0.41 Å", "adatom's_Hirshfeld_moment_muB_along_the_top_layer's": 0.0, "change_in_the_work_function_eV": 0.06, "atoms_around_the_adatom_A": "Ni 0.00 0.00 0.00; Ti -0.01 1.76 -1.51; Ti 0.00 -2.31 0.19; Ti 1.43 -0.84 -1.84; Ti -1.43 -0.84 -1.84; Ti 2.84 1.46 -1.18; Ti -2.86 1.46 -1.19; Ti 2.88 -1.98 0.05; Ti -2.89 -1.98 0.05; Ti 0.00 -3.33 -2.37; Ti 1.53 1.25 -3.67; Ti -1.54 1.25 -3.67"}, "saddle along the step's foot": {"energy_over_the_terrace_site_eV": -0.329, "nearest_neighbours_A": "1 Ti at 2.30, 2 Ti at 2.53, 2 Ti at 2.55", "distance_beyond_the_edge's_row_A": 1.98, "height_over_the_edge's_row_A": -0.33, "most_displaced_atom_of_the_slab": "Ti, by 0.14 Å", "adatom's_Hirshfeld_moment_muB_along_the_top_layer's": -0.01, "change_in_the_work_function_eV": 0.09, "adatom's_rough_share_of_the_motion_along_the_path": 0.58, "atoms_around_the_adatom_A": "Ni 0.00 0.00 0.00; Ti 0.00 -0.92 -2.11; Ti -1.44 1.52 -1.42; Ti 1.44 1.52 -1.42; Ti 1.42 -2.12 -0.04; Ti -1.42 -2.12 -0.04; Ti 2.93 -0.95 -2.01; Ti -2.93 -0.95 -2.02; Ti 0.00 1.25 -3.79; Ti 0.00 4.04 -0.84"}}, "clean_surface": {"work_function_eV": {"PBEsol": 4.04, "r²SCAN+rVV10": 3.88, "RPBE": 3.73}, "largest_Hirshfeld_moment_of_an_atom_muB": {"PBEsol": 0.6, "r²SCAN+rVV10": 1.8, "RPBE": 1.23}}, "free_atom": {"moment_muB": {"PBEsol": 2.0, "r²SCAN+rVV10": 2.0, "RPBE": 2.0}}, "notes_on_the_results": {"doubts": ["At the saddle along the step's foot the curvature along the estimated path is +0.17 eV/Å² in PBEsol, so it may be a shallow dip beside a slightly higher saddle."]}, "run_times": ["r²SCAN+rVV10 relaxation of a bulk metal in the DFT code (2 atoms): 12 s on 8 vCPUs (AMD EPYC).", "r²SCAN+rVV10 relaxation of a clean slab (108 atoms): 9,922 s on 16 vCPUs (AMD EPYC).", "PBEsol relaxation of a bulk metal in the DFT code (2 atoms): 9 s on 8 vCPUs (AMD EPYC).", "PBEsol relaxation of a clean slab, 2 runs (108 atoms): 1,695 to 2,604 s each on 16 vCPUs (AMD EPYC, Intel Xeon).", "search for sites and paths on the learned potential PET-OMat-S v1.0.0 (109 atoms): 286 s on 8 vCPUs (Intel Xeon).", "PBEsol single points that steer the search in the DFT code, 8 runs (109 atoms): 3,054 to 6,609 s each on 16 vCPUs (AMD EPYC, AMD EPYC 9755, Intel Xeon, Intel Xeon Platinum 8259CL).", "search for sites and paths on the learned potential PET-OMat-S v1.0.0, corrected to the DFT points so far, 15 runs (109 atoms): 192 to 880 s each on 8 vCPUs (AMD EPYC, Intel Xeon).", "PBEsol points that settle a minimum, and its search for lower states, in the DFT code, 2 runs (109 atoms): 2,412 to 6,257 s each on 16 vCPUs (AMD EPYC, Intel Xeon).", "PBEsol points that settle a saddle, and its search for lower states, in the DFT code, 3 runs (109 atoms): 106 to 244 s each on one H100.", "PBEsol points that settle a saddle, and its search for lower states, in the DFT code (109 atoms): 6,216 s on 16 vCPUs (Intel Xeon).", "PBEsol points that settle a minimum, and its search for lower states, in the DFT code (109 atoms): 163 s on one H100.", "PBEsol single point of a clean slab, with the search for lower states, in the DFT code (108 atoms): 4,026 s on 16 vCPUs (Intel Xeon 6975P-C).", "PBEsol states of a free atom in the DFT code (1 atoms): 58 s on 8 vCPUs (AMD EPYC).", "PBEsol single points for the adatom's vibrations in the DFT code, 3 runs (109 atoms): 1,634 to 2,067 s each on 16 vCPUs (AMD EPYC, Intel Xeon).", "PBEsol single points for the adatom's vibrations in the DFT code, 3 runs (109 atoms): 71 to 74 s each on one H100.", "r²SCAN+rVV10 single point of a clean slab, with the search for lower states, in the DFT code (108 atoms): 5,399 s on 16 vCPUs (AMD EPYC 9755).", "r²SCAN+rVV10 states of a free atom in the DFT code (1 atoms): 150 s on 8 vCPUs (AMD EPYC).", "r²SCAN+rVV10 points that settle a minimum, and its search for lower states, in the DFT code, 2 runs (109 atoms): 2,642 to 4,648 s each on 32 vCPUs (Intel Xeon).", "r²SCAN+rVV10 points that settle a saddle, and its search for lower states, in the DFT code, 10 runs (109 atoms): 131 to 421 s each on one H100.", "r²SCAN+rVV10 points that settle a saddle, and its search for lower states, in the DFT code (109 atoms): 1,254 s on 32 vCPUs (AMD EPYC).", "r²SCAN+rVV10 points that settle a minimum, and its search for lower states, in the DFT code, 6 runs (109 atoms): 102 to 204 s each on one H100.", "r²SCAN+rVV10 single points that steer the search in the DFT code, 8 runs (109 atoms): 52 to 124 s each on one H100.", "RPBE relaxation of a bulk metal in the DFT code (2 atoms): 9 s on 8 vCPUs (AMD EPYC).", "RPBE relaxation of a clean slab, 2 runs (108 atoms): 930 to 3,519 s each on 16 vCPUs (Intel Xeon).", "RPBE single point of a clean slab, with the search for lower states, in the DFT code (108 atoms): 2,625 s on 16 vCPUs (AMD EPYC 9755).", "RPBE states of a free atom in the DFT code (1 atoms): 18 s on 8 vCPUs (AMD EPYC).", "RPBE points that settle a minimum, and its search for lower states, in the DFT code, 2 runs (109 atoms): 1,870 to 4,142 s each on 16 vCPUs (Intel Xeon).", "RPBE points that settle a saddle, and its search for lower states, in the DFT code, 9 runs (109 atoms): 72 to 284 s each on one H100.", "RPBE points that settle a saddle, and its search for lower states, in the DFT code (109 atoms): 2,987 s on 16 vCPUs (Intel Xeon).", "RPBE points that settle a minimum, and its search for lower states, in the DFT code, 4 runs (109 atoms): 55 to 140 s each on one H100.", "RPBE single points that steer the search in the DFT code, 2 runs (109 atoms): 58 to 61 s each on one H100."]}